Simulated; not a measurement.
{"formula": "ScTa5Ru6", "space_group": "Cmmm", "property": "magnetic ground state among collinear orders", "method": {"name": "r²SCAN", "program": "dft", "known_error": "On metals with no moment on V to Ni or in an f shell in our tests, it told rightly whether a magnet has a net moment or is an antiferromagnet in 4 of 7, gave moments to 7 of 18 that have no magnetic order, and made weak magnets' moments several times too large. Its competing phases and elements may have used any of our builds. Put on one zero, their energies agreed within 0.13 meV per atom in nine of ten, but about one magnetic run in fifty ended in another state."}, "notes": ["The moments are spins alone, and a site's is that within a sphere whose radius is about 0.4 of its atom's shortest bond.", "A label such as Ta3 counts that element's sites, in the structure's order.", "The values with spin–orbit coupling rest on a further run, with no atom moved and the spins started along c. All the others leave it out.", "The polarisation is averaged over about 0.1 eV.", "The magnetic orders were compared without spin–orbit coupling, which is strong on Ru, and can change which is lowest."], "caution": "Some of these results are doubtful; see the notes after them.", "structure": {"cell": {"a": 4.483, "b": 13.47, "c": 6.274}, "sites": [["Sc", "2a", 0, 0, 0], ["Ta", "2d", 0, 0, 0.5], ["Ta", "4i", 0, 0.3323, 0], ["Ta", "4j", 0, 0.3319, 0.5], ["Ru", "4l", 0, 0.5, 0.2529], ["Ru", "8n", 0, 0.1664, 0.2509]], "relaxed_in": "r²SCAN", "starting_structure": "a calculated one from the Alexandria database"}, "values": {"magnetic_order": "ferromagnetic", "kind_of_order_is_decided_in_this_method": false, "net_moment_μB_per_formula_unit": 1.68, "magnetisation_T": 0.1, "site_moments_μB": {"Sc": -0.05, "Ta3": 0.03, "Ru1": 0.21, "Ru2": 0.35}, "spin_polarisation_at_fermi_level_percent": 57, "with_spin_orbit": {"sizes_of_spin_moments_μB": {"Ru": {"from": 0.18, "to": 0.32}}, "net_spin_moment_μB_per_formula_unit": 1.51}, "without_it_on_the_same_k_points": {"sizes_of_spin_moments_μB": {"Ru": {"from": 0.18, "to": 0.32}}, "net_spin_moment_μB_per_formula_unit": 1.52}, "list_of_orders": [{"order": "parallel spins", "energy_meV_per_magnetic_atom": 0}, {"order": "spins opposed in all of the Ru1–Ru1 pairs at 3.10 Å, all of the Ru2–Ru2 pairs at 3.15 Å and none at 3.18 Å (0.2 μB on Ru)", "energy_meV_per_magnetic_atom": 6.6}, {"order": "spins opposed in none of the Ru1–Ru1 pairs at 3.10 Å, all of the Ru2–Ru2 pairs at 3.15 Å and none at 3.18 Å", "energy_meV_per_magnetic_atom": 6.7}]}, "ground_state": {"method": "r²SCAN", "program": "dft", "energy_above_hull_meV_per_atom": 62}, "notes_on_the_results": {"notes": ["By their coarse meshes of k-points, the list's energies can be several meV off.", "The magnetic order is undecided, since the lowest states are too close to rank with confidence. One of them has no moments, and the values are for another. DFT often gives a metal weak moments that the real one lacks, so this one's may not be real.", "This is the lowest state found from 26 collinear starts. The list's distances and energies, per Ru, are from rougher runs with fewer k-points, on the structure relaxed from parallel spins. With the two compared states relaxed and with the full k-points, the best other state, which has no moments, lies 3.4 meV per Ru higher. The list leaves out further states, from +7.0 up."]}}